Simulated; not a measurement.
{"material": "amorphous SiO₂/largely crystalline HfO₂ with an oxide layer of 75% Y and 25% Mg", "family": "dipole layers between amorphous silica and largely crystalline hafnia", "design": {"dopant": "Mg", "codopant": "Y", "share": 75}, "added_cations_1e14_per_cm2": {"Mg": 1.81, "Y": 5.44}, "method": "Learned potentials made this structure. NEP89 quenched the two films, and PET-MAD relaxed them, and then, with every mass set to 25 u, melted the middle of the stack at 5000 K, held it at 3200 K for 4.5 ps, cooled it to 1400 K in 9 ps and then to 100 K, and relaxed it. r²SCAN at 500 eV (PAW, Γ point, dipole correction) then relaxed it for up to 12 steps, towards 0.12 eV/Å. Atoms tagged 0 stayed where the potentials put them, and those tagged 2 moved as one body. The undoped stacks' and crystalline oxides' values were calculated beforehand in the DFT code, with the same PAW files. A threshold shift is the vacuum step of a blank, which is the same stack with a layer of HfO₂, less this stack's.", "check_against_measurements": "This method missed its check: for six elements, differences between mean shifts were 0.32 V off, where 0.25 was allowed and predicting no change gives 0.44. That supports a large change's direction, and not its size. The other quantities are unchecked. Measured with Y alone, in other stacks: −0.14 V for 0.1 nm of its oxide, and −0.22 V for 0.7 nm (Zheng et al., IEEE Transactions on Electron Devices, 2022).", "limits": "There is no silicon channel, gate metal or fixed charge, and the layer was put at the interface by hand. The potentials have no explicit long-range electrostatics. PET-MAD's energies favour large dipoles more than r²SCAN's do, so it probably exaggerates differences between layers. The slab's free faces can set its gap. The melt's height is fixed by an assumed volume for each oxide, which the added thickness mostly repeats.", "note": "This is one small glass. Its step scatters from glass to glass by 0.6 to 1.2 V, depending on the layer, so only the mean of many is a prediction. A state's shares are as the DFT code divides it among the atoms, and another division would give other shares.", "zero_of_the_shifts": "The blank only adds HfO₂ to HfO₂, which should shift nothing, yet its vacuum step lies 0.26 ± 0.05 V from that of the stack with no layer, for an unknown cause. So the zero of these shifts is unsure by about that much, and those from the blank were mostly more negative than the measured ones.", "threshold_shift_of_all_cells_V": {"mean": -0.417, "standard_error": 0.074, "cells": 127, "mean_from_the_stack_with_no_layer": -0.151}, "r2SCAN": {"vacuum_step_hafnia_less_silica_eV": -0.778, "slab_gap_eV": 4.309, "highest_filled_state_shares": {"O": 0.94, "Si": 0.0, "Hf": 0.05, "Y": 0.0, "Mg": 0.0}, "lowest_empty_state_shares": {"O": 0.53, "Si": 0.06, "Hf": 0.23, "Y": 0.12, "Mg": 0.05}, "threshold_shift_V": -0.766, "largest_force_left_eV_per_angstrom": 0.101, "dopants": {"Mg": {"effective_coordination_number": 4.31, "oxygen_bond_angstrom": 2.009, "share_of_its_oxygens_on_Si": 0.67, "share_of_its_oxygens_on_Hf": 0.67}, "Y": {"effective_coordination_number": 4.86, "oxygen_bond_angstrom": 2.228, "share_of_its_oxygens_on_Si": 0.54, "share_of_its_oxygens_on_Hf": 0.58}}, "Si_O_Si_bridges": 40, "oxygens_on_one_Si": 17, "O_O_bonds": 0}, "structure_from_the_learned_potentials": {"cell_angstrom": [10.5, 10.5, 29.0], "elements": "O Si Si Si O O O Si O O O O O O O Si O O Si Si O O Si O O Si O O Si O Si O Si O Si O O O Si O O O O O Si Si O O O Si O O O O Si O O Si O O O O O Si O Si O Si Si Si O O O O O Hf O Hf O O Hf Hf Hf Hf Hf O O O Hf O O O O Hf O Hf O O O O O O O O O O O O O Hf O Hf Hf O Hf Hf O O O O Hf Hf O O O Hf O O Hf O Hf Hf Hf O O O Hf O O O O Hf O O O O Y O Y Mg Mg Y O O O O O O O O Y Y Y", "tags": "1110101001101010110001001000111010000111111011110110101010000101001110101111211111112121212222212212122212221221222111112111222111222211221221211111111111111111111", "positions_angstrom": [[5.446, 9.157, 15.286], [6.919, 10.367, 9.996], [5.427, 0.191, 14.683], [6.634, 8.382, 7.489], [8.826, 5.284, 13.012], [3.826, 2.789, 8.804], [8.48, 0.213, 10.351], [9.465, 2.589, 8.257], [0.504, 2.255, 7.793], [9.968, 0.284, 18.573], [10.22, 1.558, 12.119], [0.215, 10.23, 7.751], [3.911, 8.573, 11.714], [9.564, 5.928, 6.07], [6.037, 1.246, 9.679], [0.152, 10.073, 6.115], [1.371, 4.499, 12.454], [5.25, 6.57, 15.928], [8.408, 1.641, 5.82], [4.251, 2.934, 7.264], [5.741, 6.997, 7.491], [3.848, 0.534, 10.743], [5.97, 5.375, 7.412], [7.142, 5.053, 6.348], [5.451, 6.586, 10.689], [5.689, 0.572, 6.082], [8.088, 7.968, 6.946], [10.138, 7.206, 8.38], [9.802, 1.164, 10.627], [4.418, 6.436, 13.206], [6.715, 5.609, 10.219], [8.391, 1.663, 7.455], [4.568, 1.941, 10.087], [6.766, 9.087, 8.931], [2.854, 0.858, 6.128], [1.548, 0.157, 5.456], [4.211, 0.313, 5.412], [0.793, 0.725, 9.964], [9.622, 6.999, 9.938], [6.188, 4.469, 13.908], [6.871, 4.553, 11.404], [1.119, 1.303, 16.338], [2.812, 6.25, 11.25], [4.683, 4.481, 6.965], [1.164, 2.522, 15.263], [4.647, 10.029, 11.774], [10.22, 2.845, 14.62], [9.361, 2.524, 9.851], [3.076, 2.492, 6.203], [5.45, 5.862, 14.413], [0.22, 5.933, 10.563], [6.43, 4.784, 8.848], [9.474, 8.174, 11.021], [9.149, 4.119, 7.86], [4.206, 6.967, 11.664], [2.651, 0.53, 7.738], [4.378, 0.072, 13.306], [9.586, 7.378, 6.847], [9.504, 0.503, 5.422], [8.792, 3.213, 5.421], [6.974, 1.133, 5.232], [4.439, 2.946, 11.331], [6.045, 9.573, 6.576], [7.483, 4.364, 12.888], [5.433, 1.809, 7.119], [8.686, 4.574, 6.367], [8.111, 2.893, 13.004], [2.864, 5.003, 16.133], [1.259, 6.023, 11.824], [1.196, 0.878, 8.372], [2.027, 6.395, 15.943], [10.424, 8.464, 5.949], [8.378, 2.562, 20.081], [1.838, 9.437, 15.002], [1.39, 2.53, 20.163], [8.383, 6.528, 18.486], [10.206, 1.247, 21.953], [3.22, 3.901, 19.618], [5.002, 7.718, 20.046], [8.419, 5.16, 20.02], [7.133, 7.851, 15.772], [10.323, 4.23, 19.687], [10.446, 9.031, 19.489], [6.526, 9.192, 19.59], [6.706, 5.026, 23.342], [10.14, 5.634, 18.261], [4.958, 8.978, 23.706], [5.042, 2.605, 20.084], [4.958, 7.61, 22.236], [4.856, 5.123, 19.799], [3.202, 3.776, 21.756], [6.706, 6.494, 21.947], [10.21, 3.776, 21.759], [10.206, 5.025, 23.345], [3.204, 1.247, 21.951], [8.48, 1.706, 18.15], [4.954, 3.729, 23.706], [1.459, 8.975, 23.708], [6.637, 7.973, 17.927], [10.205, 6.495, 21.952], [4.835, 1.112, 15.835], [1.458, 3.728, 23.718], [1.456, 0.918, 23.768], [8.456, 0.921, 23.767], [10.348, 8.244, 17.671], [8.453, 6.173, 23.765], [6.713, 3.774, 21.759], [4.957, 0.919, 23.76], [3.095, 2.382, 18.199], [4.957, 2.36, 22.235], [6.714, 9.023, 21.753], [1.279, 1.549, 18.414], [1.456, 7.61, 22.233], [1.455, 6.171, 23.766], [8.457, 7.612, 22.234], [8.684, 1.35, 14.202], [1.474, 7.884, 20.13], [10.129, 10.498, 14.013], [3.937, 4.754, 14.906], [1.644, 5.024, 19.78], [10.206, 10.272, 23.339], [3.222, 8.882, 19.602], [1.821, 10.19, 19.024], [6.724, 5.425, 18.172], [3.208, 6.496, 21.951], [6.709, 10.275, 23.338], [10.208, 9.024, 21.752], [8.722, 1.069, 16.185], [6.695, 3.955, 19.671], [8.51, 8.137, 19.911], [1.456, 2.362, 22.242], [8.458, 2.364, 22.24], [3.206, 10.271, 23.338], [8.462, 3.73, 23.717], [3.595, 5.008, 17.594], [6.799, 2.821, 17.953], [3.205, 5.024, 23.343], [6.71, 1.246, 21.948], [7.16, 0.223, 18.576], [4.958, 6.172, 23.768], [8.46, 8.978, 23.709], [4.995, 6.43, 18.263], [3.206, 9.023, 21.751], [4.748, 10.203, 19.384], [6.2, 9.829, 11.377], [8.701, 8.686, 14.945], [5.1, 1.424, 18.014], [8.091, 6.381, 9.91], [10.319, 9.874, 16.119], [0.152, 6.51, 16.67], [10.108, 3.609, 12.778], [9.099, 7.498, 13.054], [3.59, 7.97, 17.834], [6.86, 0.576, 14.071], [8.55, 6.575, 16.452], [6.799, 6.88, 14.045], [1.75, 3.837, 15.995], [10.215, 2.886, 18.146], [0.765, 7.089, 12.925], [2.157, 2.109, 13.99], [3.395, 8.187, 15.69], [3.374, 3.729, 12.979], [1.558, 0.097, 13.218]]}, "structure_after_r2SCAN": {"cell_angstrom": [10.5, 10.5, 29.0], "elements": "O Si Si Si O O O Si O O O O O O O Si O O Si Si O O Si O O Si O O Si O Si O Si O Si O O O Si O O O O O Si Si O O O Si O O O O Si O O Si O O O O O Si O Si O Si Si Si O O O O O Hf O Hf O O Hf Hf Hf Hf Hf O O O Hf O O O O Hf O Hf O O O O O O O O O O O O O Hf O Hf Hf O Hf Hf O O O O Hf Hf O O O Hf O O Hf O Hf Hf Hf O O O Hf O O O O Hf O O O O Y O Y Mg Mg Y O O O O O O O O Y Y Y", "tags": "1110101001101010110001001000111010000111111011110110101010000101001110101111211111112121212222212212122212221221222111112111222111222211221221211111111111111111111", "positions_angstrom": [[5.696, 8.892, 15.252], [6.977, 10.357, 9.942], [5.698, -0.12, 14.535], [6.634, 8.382, 7.489], [9.036, 5.04, 12.881], [3.826, 2.789, 8.804], [8.55, 0.129, 10.224], [9.465, 2.589, 8.257], [0.504, 2.255, 7.793], [10.349, -0.196, 18.304], [10.126, 1.402, 12.095], [0.215, 10.23, 7.751], [3.952, 8.475, 11.483], [9.564, 5.928, 6.07], [6.103, 1.227, 9.618], [0.152, 10.073, 6.115], [1.499, 4.271, 12.373], [5.604, 6.231, 15.794], [8.408, 1.641, 5.82], [4.251, 2.934, 7.264], [5.741, 6.997, 7.491], [3.936, 0.473, 10.698], [5.97, 5.375, 7.412], [7.142, 5.053, 6.348], [5.65, 6.413, 10.851], [5.689, 0.572, 6.082], [8.088, 7.968, 6.946], [10.138, 7.206, 8.38], [9.822, 1.096, 10.58], [4.606, 6.703, 13.307], [6.874, 5.468, 10.242], [8.391, 1.663, 7.455], [4.635, 1.898, 10.04], [6.766, 9.087, 8.931], [2.854, 0.858, 6.128], [1.548, 0.157, 5.456], [4.211, 0.313, 5.412], [0.84, 0.716, 9.958], [9.769, 6.912, 9.943], [6.323, 4.349, 13.614], [7.173, 4.245, 11.219], [1.477, 0.832, 16.109], [3.018, 6.044, 11.316], [4.683, 4.481, 6.965], [1.453, 1.994, 14.994], [4.746, 9.908, 11.658], [10.49, 2.468, 14.532], [9.387, 2.484, 9.847], [3.076, 2.492, 6.203], [5.672, 5.71, 14.213], [0.422, 5.849, 10.487], [6.43, 4.784, 8.848], [9.701, 8.105, 11.01], [9.149, 4.119, 7.86], [4.345, 6.884, 11.691], [2.651, 0.53, 7.738], [4.562, -0.241, 13.242], [9.586, 7.378, 6.847], [9.504, 0.503, 5.422], [8.792, 3.213, 5.421], [6.974, 1.133, 5.232], [4.589, 2.881, 11.291], [6.045, 9.573, 6.576], [7.686, 4.126, 12.752], [5.433, 1.809, 7.119], [8.686, 4.574, 6.367], [8.221, 2.673, 13.119], [3.17, 4.608, 15.885], [1.434, 5.81, 11.785], [1.196, 0.878, 8.372], [2.263, 5.944, 15.774], [10.424, 8.464, 5.949], [8.798, 2.109, 19.835], [2.085, 8.934, 14.847], [1.785, 2.038, 19.917], [8.758, 6.073, 18.236], [10.609, 0.748, 21.699], [3.583, 3.417, 19.373], [5.382, 7.247, 19.811], [8.81, 4.713, 19.78], [7.397, 7.549, 15.658], [10.682, 3.748, 19.422], [10.833, 8.561, 19.257], [6.9, 8.746, 19.377], [7.109, 4.528, 23.088], [10.456, 5.096, 17.93], [5.36, 8.48, 23.452], [5.44, 2.126, 19.831], [5.36, 7.112, 21.982], [5.214, 4.638, 19.543], [3.605, 3.277, 21.502], [7.109, 5.995, 21.693], [10.612, 3.277, 21.505], [10.608, 4.526, 23.09], [3.607, 0.748, 21.696], [8.866, 1.253, 17.913], [5.356, 3.23, 23.452], [1.862, 8.476, 23.454], [6.992, 7.533, 17.743], [10.608, 5.996, 21.697], [5.185, 0.928, 15.609], [1.861, 3.229, 23.464], [1.858, 0.419, 23.514], [8.859, 0.422, 23.513], [10.659, 7.766, 17.455], [8.855, 5.674, 23.511], [7.116, 3.275, 21.504], [5.36, 0.42, 23.506], [3.47, 1.917, 17.948], [5.36, 1.861, 21.981], [7.116, 8.524, 21.498], [1.673, 1.064, 18.175], [1.858, 7.111, 21.979], [1.858, 5.673, 23.511], [8.86, 7.113, 21.98], [8.948, 0.976, 13.984], [1.86, 7.407, 19.88], [10.411, 10.079, 13.763], [4.189, 4.641, 14.582], [2.006, 4.539, 19.51], [10.609, 9.773, 23.085], [3.603, 8.41, 19.358], [2.193, 9.702, 18.773], [7.093, 4.984, 17.944], [3.611, 5.997, 21.697], [7.111, 9.776, 23.084], [10.611, 8.525, 21.498], [9.051, 0.654, 15.962], [7.079, 3.507, 19.424], [8.902, 7.658, 19.683], [1.858, 1.864, 21.988], [8.861, 1.865, 21.986], [3.608, 9.772, 23.083], [8.864, 3.231, 23.463], [3.949, 4.54, 17.304], [7.198, 2.379, 17.726], [3.608, 4.525, 23.088], [7.113, 0.747, 21.694], [7.555, -0.236, 18.357], [5.361, 5.673, 23.514], [8.862, 8.479, 23.455], [5.348, 5.967, 18.03], [3.608, 8.524, 21.497], [5.128, 9.731, 19.13], [6.297, 9.772, 11.304], [8.934, 8.429, 14.857], [5.493, 0.984, 17.799], [8.23, 6.3, 9.989], [10.602, 9.461, 15.939], [0.409, 6.087, 16.383], [10.258, 3.384, 12.794], [9.253, 7.283, 12.981], [3.937, 7.49, 17.608], [7.13, 0.162, 13.855], [8.837, 6.208, 16.186], [7.052, 6.701, 13.86], [2.289, 3.301, 15.498], [10.622, 2.403, 17.891], [0.961, 6.906, 12.872], [2.276, 1.501, 13.642], [3.692, 7.741, 15.463], [3.418, 3.277, 12.976], [1.807, -0.62, 12.999]]}, "run_times": ["melt and quench of 2 cells with the learned potential PET-MAD, 64 runs (163 atoms): 2,088 to 6,359 s each on 4 vCPUs (AMD EPYC, Intel Xeon).", "r²SCAN relaxation, 127 runs (163 atoms): 118 to 863 s each on 16 vCPUs (AMD EPYC, Intel Xeon).", "HSE06 single point, 4 runs (163 atoms): 732 to 803 s each on 16 vCPUs (AMD EPYC, Intel Xeon)."]}